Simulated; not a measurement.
{"formula": "V4PdPt5", "space_group": "P4/mmm", "property": "magnetic ground state among collinear orders", "method": {"name": "r²SCAN", "program": "dft", "known_error": "On metals of V to Ni other than oxides and halides in our tests, it told rightly whether a magnet has a net moment or is an antiferromagnet in 82 of 96, made strong magnets' net moments 14% too large on average, and gave moments to 13 of 22 that have no magnetic order. Its competing phases and elements may have used any of our builds. Put on one zero, their energies agreed within 0.13 meV per atom in nine of ten, but about one magnetic run in fifty ended in another state."}, "notes": ["The moments are spins alone, and a site's is that within a sphere whose radius is about 0.4 of its atom's shortest bond.", "A label such as V1 counts that element's sites, in the structure's order.", "The values with spin–orbit coupling rest on a further run, with no atom moved and the spins started along c. All the others leave it out.", "Plain r²SCAN's moments in the antiferromagnetic metals that we tested were about right where the measured ones are large, but 1 to 2 μB too high where those are about 2 μB or less. Plain r²SCAN also gives moments, small or large, to many metals that have no magnetic order."], "caution": "Some of these results are doubtful; see the notes after them.", "values": {"magnetic_order": "antiferromagnetic", "kind_of_order_is_decided_in_this_method": true, "net_moment_μB_per_formula_unit": 0.0, "site_moments_μB": {"V1": [0.97, -0.97], "V2": [1.11, -1.11]}, "with_spin_orbit": {"sizes_of_spin_moments_μB": {"V": {"from": 0.95, "to": 1.09}}}, "without_it_on_the_same_k_points": {"sizes_of_spin_moments_μB": {"V": {"from": 0.97, "to": 1.11}}}, "list_of_orders": [{"order": "the ground state's order (spins opposed in all of the V1–V1 pairs at 2.70 Å, none of the V2–V2 pairs at 3.87 Å and all of the V1–V1 pairs at 7.90 Å)", "energy_meV_per_magnetic_atom": -35}, {"order": "spins opposed in all of the V1–V1 pairs at 2.70 Å, none of the V2–V2 pairs at 3.87 Å and none of the V1–V1 pairs at 7.90 Å", "energy_meV_per_magnetic_atom": -31}, {"order": "spins opposed in all of the V1–V1 pairs at 2.70 Å, all of the V2–V2 pairs at 3.87 Å and none of the V1–V1 pairs at 7.90 Å", "energy_meV_per_magnetic_atom": -28}, {"order": "no moments", "energy_meV_per_magnetic_atom": 0}]}, "structure": {"cell": {"a": 2.716, "c": 19.48}, "sites": [["V", "2g", 0, 0, 0.2023], ["V", "2g", 0, 0, 0.4006], ["Pd", "1a", 0, 0, 0], ["Pt", "1d", 0.5, 0.5, 0.5], ["Pt", "2h", 0.5, 0.5, 0.1081], ["Pt", "2h", 0.5, 0.5, 0.3014]], "relaxed_in": "r²SCAN", "starting_structure": "a calculated one from the Alexandria database"}, "ground_state": {"method": "r²SCAN", "program": "dft", "energy_above_hull_meV_per_atom": 37}, "notes_on_the_results": {"notes": ["By their coarse meshes of k-points, the list's energies can be several meV off.", "Spins are opposed in all of the V1–V1 pairs at 2.72 Å and in all of the V2–V2 pairs at 2.72 Å. Only some starts reach its moments, and DFT often gives such a metal moments that the real one lacks, so this one's may not be real.", "This is the lowest state found from 16 collinear starts. The list's distances and energies, per V, are from rougher runs with fewer k-points, on the structure relaxed from parallel spins. With the two compared states relaxed and with the full k-points, this state lies 41 meV per V below the state without moments. The list leaves out further states, from −27 up."]}}